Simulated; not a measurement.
{"formula": "Y3PN5", "space_group": "I4/mcm", "property": "plasma frequency and Fermi velocity", "method": {"name": "r²SCAN", "program": "The DFT code and BoltzTraP2 26.3.1", "known_error": "In our tests on 28 metals, its plasma frequencies missed the measured ones by 13% in the median and were mostly too high, most of all in the magnets Fe and FeSn, at 1.7 and 2.6 times the measured."}, "notes": ["BoltzTraP2 interpolated the bands from 641 irreducible k-points. The sums over the Fermi surface are at 300 K, without spin–orbit coupling. The plasma frequency is Drude's, unscreened. All electrons are taken to have one mean free path λ, which isn't calculated. Correlations that make electrons heavier are left out.", "These are the figures of the magnetic order that is given, and can change much with that order."], "caution": "The crystal's structure or ground state is in some doubt; see the notes after the results.", "values": {"plasma_frequency_eV": 2.52, "rms_fermi_velocity_1e5_m_per_s": 2.71, "resistivity_times_mean_free_path_1e-16_ohm_m2": 22.2, "lowest_plasma_frequency_eV": 2.45, "highest_plasma_frequency_eV": 2.66, "resistivity_times_mean_free_path_along_best_axis_1e-16_ohm_m2": 21.0, "resistivity_times_mean_free_path_along_worst_axis_1e-16_ohm_m2": 22.8, "spin_polarisation_of_current_percent": -57}, "structure": {"cell": {"a": 6.454, "c": 10.536}, "sites": [["Y", "4a", 0, 0, 0.25], ["Y", "8h", 0.1796, 0.6796, 0], ["P", "4b", 0, 0.5, 0.25], ["N", "4c", 0, 0, 0], ["N", "16l", 0.1389, 0.6389, 0.348]], "relaxed_in": "r²SCAN", "starting_structure": "a calculated one from the Alexandria database"}, "ground_state": {"method": "r²SCAN", "program": "dft", "energy_above_hull_meV_per_atom": 139, "magnetic_order": "ferromagnetic"}, "notes_on_the_results": {"notes": ["The plasma frequency is 2.45 eV in the ab plane and 2.66 along c, with a root mean square of 2.52.", "The resistivity times λ is 22.8 × 10⁻¹⁶ Ω m² in the ab plane and 21.0 along c, with a harmonic mean of 22.2.", "The mean plasma frequency is 1.17 eV for the majority spin and 2.24 eV for the minority spin, which add in squares. In these sums the two spins have 0.07 and 0.34 states per eV and atom, with root-mean-square velocities of 3.04 and 2.64 × 10⁵ m/s. With one relaxation time, the current's spin polarisation is 57%, in favour of the minority spin.", "The remaining notes are on the crystal's structure and ground state.", "DFT often gives a metal weak moments that the real one lacks, so this one's may not be real."]}, "run_times": {"this_property": ["r²SCAN single point with band energies, 7 runs (18 atoms, 432 k-points, spin-polarised): from 17 s (bands at 40 k-points) to 36 s (bands at 320 k-points) on 16 vCPUs (AMD EPYC), summing to 3.4 min.", "BoltzTraP2, band interpolation and Boltzmann transport, 4 runs (18 atoms): from 4 s (10 bands, 102 irreducible k-points) to 6 s (11 bands, 641 irreducible k-points) on 4 vCPUs (AMD EPYC), summing to 21 s.", "Together these used 56 vCPU-minutes."]}}